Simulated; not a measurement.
{"formula": "GaSiTe3", "space_group": "P-31m", "property": "Seebeck coefficient against doping and temperature", "of": {"carriers": "holes"}, "method": {"name": "Boltzmann equation at a constant relaxation time, on r²SCAN's bands with spin–orbit coupling and without rVV10", "program": "The DFT code and BoltzTraP2 26.3.1", "known_error": "In our tests on 18 doped crystals with gaps under 1 eV in r²SCAN, it missed 76 measured coefficients by 24 μV/K in the median, and nine in ten by under 100."}, "notes": ["BoltzTraP2 interpolated the bands from 218 k-points that symmetry leaves distinct, and misses further points near the edges by about 2 meV.", "Each mass is that of one parabolic band with as many holes and the same conductivity or Seebeck coefficient. Those are of the holes alone, and count the undoped crystal's own among them.", "The values without an axis are for grains of all orientations side by side.", "While one sign of carrier conducts, the coefficient depends on how the relaxation time changes with energy, and not on its length. The second set of values has scattering in proportion to the density of states, which in doped crystals missed measurements by more, nearly always falling short, and sometimes had the wrong sign.", "Doping only moves the Fermi level in the static crystal's bands, which is crude at 10²¹ per cm³. Phonon drag and polarons are left out, and whether the crystal can be so doped or so heated isn't calculated.", "The remaining notes are on the crystal's structure and ground state.", "The ground state's two gaps alone don't show whether spin–orbit coupling has inverted the bands.", "With spin–orbit coupling a gap in r²SCAN+rVV10 is usually too narrow, unless the bands are inverted, so it needn't be nearer the real one than the gap without."], "caution": "Some of these results are doubtful; see the notes after them.", "structure": {"cell": {"a": 6.887, "c": 7.111}, "sites": [["Ga", "2c", "1/3", "2/3", 0], ["Si", "2e", 0, 0, 0.1615], ["Te", "6k", 0.3515, 0, 0.2524]], "relaxed_in": "r²SCAN+rVV10", "starting_structure": "a calculated one from the Alexandria database"}, "values": {"net_doping_per_cm3": [1e+18, 1e+19, 1e+20, 1e+21], "seebeck_coefficient_microvolt_per_K": {"300 K": [241, 195, 94, 71], "600 K": [-37, 91, 195, 112], "900 K": [-81, -54, 148, 142]}, "seebeck_coefficient_with_scattering_by_density_of_states_microvolt_per_K": {"300 K": [258, 128, -7, -8], "600 K": [41, 94, 53, -17], "900 K": [-56, -42, 39, 1]}, "seebeck_coefficient_by_axis_microvolt_per_K": {"a": {"300 K": [277, 195, 89, 62], "600 K": [14, 129, 183, 97], "900 K": [-57, -30, 152, 126]}, "c": {"300 K": [-142, 191, 176, 110], "600 K": [-230, -115, 301, 168], "900 K": [-151, -130, 132, 197]}}, "conductivity_over_relaxation_time_1e18_per_ohm_m_s": {"300 K": [0.13, 0.89, 6.2, 31], "600 K": [1.2, 1.2, 4.7, 28], "900 K": [4.0, 3.9, 4.7, 24]}, "conductivity_over_relaxation_time_by_axis_1e18_per_ohm_m_s": {"a": {"300 K": [0.18, 1.3, 8.8, 37], "600 K": [1.4, 1.6, 6.4, 33], "900 K": [4.5, 4.4, 5.8, 28]}, "c": {"300 K": [0.034, 0.12, 1.0, 18], "600 K": [0.73, 0.58, 1.5, 18], "900 K": [3.0, 2.8, 2.6, 17]}}, "undoped_seebeck_coefficient_microvolt_per_K": {"300 K": 9, "600 K": -53, "900 K": -84}, "undoped_seebeck_coefficient_with_scattering_by_density_of_states_microvolt_per_K": {"300 K": 201, "600 K": 31, "900 K": -58}, "undoped_seebeck_coefficient_by_axis_microvolt_per_K": {"a": {"300 K": 99, "600 K": -2, "900 K": -61}, "c": {"300 K": -391, "600 K": -238, "900 K": -153}}, "undoped_conductivity_over_relaxation_time_1e18_per_ohm_m_s": {"300 K": 0.087, "600 K": 1.2, "900 K": 4.0}, "undoped_conductivity_over_relaxation_time_by_axis_1e18_per_ohm_m_s": {"a": {"300 K": 0.11, "600 K": 1.4, "900 K": 4.5}, "c": {"300 K": 0.048, "600 K": 0.76, "900 K": 3.0}}, "undoped_carriers_of_each_sign_per_cm3": {"300 K": 5.2e+17, "600 K": 9e+18, "900 K": 3.8e+19}, "fermi_level_below_the_valence_band_top_eV": {"300 K": [-0.04, 0.02, 0.14, 0.28], "600 K": [-0.06, -0.03, 0.08, 0.25], "900 K": [-0.08, -0.07, 0.01, 0.22]}, "conductivity_mass_in_electron_masses": {"300 K": [0.3, 0.32, 0.46, 0.91], "600 K": [0.49, 0.5, 0.61, 1.0], "900 K": [0.78, 0.78, 0.83, 1.2]}, "seebeck_mass_in_electron_masses": {"300 K": [0.41, 0.43, 0.72, 2.5], "600 K": [0.77, 0.79, 1.1, 2.1], "900 K": [1.3, 1.3, 1.4, 1.9]}, "highest_power_factor_over_relaxation_time_1e10_W_per_m_K2_s": {"300 K": 16, "600 K": 35, "900 K": 49}, "doping_at_that_power_factor_per_cm3": {"300 K": 1e+21, "600 K": 9e+20, "900 K": 1e+21}, "seebeck_coefficient_at_that_power_factor_microvolt_per_K": {"300 K": 71, "600 K": 119, "900 K": 142}, "with_a_coefficient_of_at_least_100_microvolt_per_K": {"highest_power_factor_over_relaxation_time_1e10_W_per_m_K2_s": {"300 K": 4.7}, "doping_at_that_power_factor_per_cm3": {"300 K": 7e+19}, "seebeck_coefficient_at_that_power_factor_microvolt_per_K": {"300 K": 100}}, "gap_of_these_bands_eV": 0.17}, "ground_state": {"method": "r²SCAN+rVV10", "program": "dft", "energy_above_hull_meV_per_atom": 51, "magnetic_order": "none"}, "notes_on_the_results": {"notes": ["The undoped crystal's own electrons and holes change the coefficient by 10 μV/K or more up to 10¹⁸ per cm³ at 300 K, up to 10¹⁹ at 600 K and up to 10²⁰ at 900 K, and the second set's often at heavier doping and lower temperature too. Those values, of which some even have their sign reversed, hang on the gap, and on giving electrons and holes the same relaxation time. r²SCAN usually makes a gap too narrow. HSE06 gives these bands a gap of 0.42 eV.", "The bands have a gap of 0.17 eV, against a gap of 0.33 eV without spin–orbit coupling.", "Within 0.3 eV of their top, the valence bands have maxima at A (one valley), at a point near k = (0.33, 0.33, 0.05) (2 valleys, 0.16 eV lower) and at a point near k = (0.33, 0.33, 0.1) (2 valleys, 0.25 eV lower). Here k is in the reciprocal axes of the conventional cell. Valleys with a barrier of under 15 meV between them count as one.", "The undoped values hang on the gap, and the coefficient above all on the assumption that electrons and holes have the same relaxation time. At 600 K the two sets disagree even in its sign, so the bands alone don't settle it.", "The highest power factor is sought among the dopings of 10¹⁷ to 10²¹ per cm³ that give the coefficient the carriers' own sign, and leave the Fermi level within 0.5 eV of the gap. At 300 and 900 K it is still rising at one of those limits. At 300 K its coefficient is under 100 μV/K in size, so the carriers' own conduction of heat would leave a poor thermoelectric.", "The remaining notes are on the crystal's structure and ground state.", "In r²SCAN+rVV10, a gap as narrow as this crystal's is often half the real one, or less."]}, "run_times": {"this_property": ["r²SCAN single point, 2 runs (10 atoms): 8 s (4×4×4 k-mesh) and 12 s (150 k-points) on 4 vCPUs (AMD EPYC).", "r²SCAN single point with band energies, 4 runs (10 atoms, 96 k-points): from 10 s (bands at 21 k-points) to 18 s (bands at 63 k-points) on 4 vCPUs (AMD EPYC), summing to 63 s.", "r²SCAN+SOC single point with band energies, 4 runs (10 atoms, 81 k-points): from 19 s (bands at 19 k-points) to 55 s (bands at 113 k-points) on 16 vCPUs, summing to 2.3 min.", "BoltzTraP2, band interpolation and Boltzmann transport (10 atoms, 7 bands, 218 irreducible k-points): 6 s on 4 vCPUs (AMD EPYC).", "BoltzTraP2, band interpolation and search for valleys (10 atoms, 7 bands, 218 irreducible k-points): 5 s on 4 vCPUs (AMD EPYC).", "Together these used 43 vCPU-minutes."]}}